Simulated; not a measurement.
{"formula": "Ca3Cu2Zn2As4", "space_group": "P-3m1", "property": "point defect", "of": {"defect": "C on As's site", "site": ["As", "2d", "1/3", "2/3", 0.3876]}, "method": {"name": "DD-RSH-CAM supercell at one k-point, with the atoms held where r²SCAN left them after a search in PBEsol, and corrected for its size", "program": "VASP 6.6.1, with our DFT code for the band gap and the permittivities, and pydefect 0.10.1 for the correction", "known_error": "Four deep acceptors' levels were 0.4 to 1.2 eV deeper than measured."}, "notes": ["Only the nearest neighbours are listed, so longer bonds may be left out.", "A shallow level's depth isn't the hybrid's own, since the model takes its mass and permittivity from the study in r²SCAN."], "caution": "Some of these results are doubtful; see the notes after them.", "structure": {"cell": {"a": 4.155, "c": 14.911}, "sites": [["Ca", "1a", 0, 0, 0], ["Ca", "2c", 0, 0, 0.2661], ["Cu", "2d", "1/3", "2/3", 0.1347], ["Zn", "2d", "1/3", "2/3", 0.5616], ["As", "2d", "1/3", "2/3", 0.3876], ["As", "2d", "1/3", "2/3", 0.8669]], "relaxed_in": "r²SCAN", "starting_structure": "a calculated one from the Open Quantum Materials Database"}, "values": {"host_band_gap_eV": 0.77, "stable_charges": [0, -1], "transition_levels": [{"charges": "0/-1", "above_valence_band_eV": 0.0, "below_conduction_band_eV": 0.77, "kind": "shallow acceptor"}]}, "ground_state": {"method": "r²SCAN", "program": "our DFT code", "energy_above_hull_meV_per_atom": 0, "magnetic_order": "none"}, "notes_on_the_results": {"notes": ["Those differ slightly, which adds to the error of any difference between the runs, and can by itself fail a check.", "Charges from +1 to −1 were calculated, in a supercell of 77 atoms whose images lie 11.0 Å apart. There, at one mean-value k-point, away from Γ, VASP relaxed nine defect structures with PBEsol, and then, with r²SCAN, the best at each charge that the defect held. A relaxation stops, often at its first step in the second functional, once it is predicted to gain under 4 meV more in the first or 8 meV in the second, and that gain is counted. One that runs out of steps may have up to 50 meV left. The size correction (after Kumagai and Oba) uses a static permittivity of 17 to 21 by axis, from our DFT code's perturbation theory with r²SCAN. That functional gives this crystal a direct gap of only 0.21 eV, so the permittivity is a rough one, from a coarse k-mesh that avoids the points of high symmetry. Of two sites it is on the one that is lowest at a charge of −1, by 0.97 eV in PBEsol. Its other charges were started only there, and on another site its levels may differ.", "VASP then ran DD-RSH-CAM on two of the defect's structures and on the perfect cell, with the atoms held. Those are the states that were stable in r²SCAN or might become so, and the hybrid hasn't tested any other charge. The valence-band top is the perfect cell's highest level, moved by r²SCAN's step from its k-point to the true top, and the gap of 0.8 eV is DD-RSH-CAM's by our DFT code. DD-RSH-CAM's share of exact exchange falls from 100% at short range to 8% at long range, which is the inverse of the crystal's electronic permittivity, and is half way between at 0.4 Å. In our tests DD-RSH-CAM gives Cu₂O its measured gap, but makes those of CuCl, CuBr and CuI 0.5 to 0.8 eV too wide.", "As the Fermi level rises through the gap, the defect's charge goes from 0 to −1. (0/−1) is shallow: no deeper state of its hole was found, and a hydrogen-like model with a calculated band mass of 0.25 free-electron masses binds it by under 0.01 eV. No positive state was found to be stable in the gap.", "Counting from the valence-band top, the study from r²SCAN's energies, in HSE06's gap of 0.7 eV, has (0/−1) shallow, under 0.01 eV from the valence-band top by a hydrogen-like model.", "At a charge of −1, it has 4 Zn at 2.10 to 2.32 Å and 3 Ca at 2.84 Å, where As had 4 Zn at 2.52 to 2.59 Å and 3 Ca at 3.01 Å.", "In DD-RSH-CAM some of the charge is in a band at a charge of 0, so that state is left out.", "These further numbers aren't settled. A state at a charge of 0 isn't counted, since some of the charge is in a band. If it is counted, then by DD-RSH-CAM's own states, at 0 and −1, (0/−1) lies 0.28 eV inside the valence band. The energy of so spread a hole depends on the cell. At its one k-point, the perfect crystal's highest filled level lies 0.50 eV below the valence-band top, and the hole gains up to 0.14 eV by exchange with itself.", "The remaining notes are on the crystal's structure and ground state.", "In r²SCAN, a gap as narrow as this crystal's is often half the real one, or less."]}, "run_times": {"this_property": ["Our DFT code, r²SCAN DFPT permittivity and Born charges with their ground state (11 atoms, 225 k-points, further k-points of its own for the field's response): 1.8 min on 16 vCPUs (AMD EPYC).", "Our DFT code, RPA@r²SCAN dielectric matrix at one q-point with its ground state (11 atoms, 4 k-points, 930 empty bands, 150 eV screening cutoff): 20 s on 16 vCPUs (AMD EPYC).", "Our DFT code, DD-RSH-CAM single point (11 atoms, 98 k-points): 65 s on 16 vCPUs (AMD EPYC).", "Our DFT code, DD-RSH-CAM's screened stand-in single point with band energies, 3 runs (11 atoms, 98 k-points): from 63 s to 2.1 min (both of those: bands at 1 k-point) on 16 vCPUs, summing to 4.5 min.", "Our DFT code, r²SCAN single point (11 atoms, 72 k-points): 8 s on 4 vCPUs (AMD EPYC).", "Our DFT code, HSE06 single point with band energies, 3 runs (11 atoms, 98 k-points): from 69 s (bands at 1 k-point) to 2.2 min (bands at 4 k-points) on 16 vCPUs (AMD EPYC), summing to 4.7 min.", "Our DFT code, r²SCAN single point with band energies (11 atoms, 98 k-points, bands at 4 k-points): 7 s on 4 vCPUs (AMD EPYC).", "Our DFT code, r²SCAN DFPT permittivity and Born charges with their ground state (11 atoms, 54 k-points): 3.0 min on 16 vCPUs (AMD EPYC).", "Our DFT code, r²SCAN DFPT Γ-point phonons with their ground state (11 atoms, 54 k-points): 8.1 min on 16 vCPUs (AMD EPYC).", "pydefect, finite-size charge corrections, 9 runs: 2 to 4 s each on 4 vCPUs (AMD EPYC), summing to 22 s.", "Its runs, timed or not, include those on the perfect crystal, and the semilocal search for the defect's structures."]}}